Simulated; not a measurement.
{"formula": "Ga3AlAs4", "space_group": "P-43m", "property": "a dopant's or impurity's charge states, levels and formation energy", "of": {"defect": "interstitial C"}, "series": ["Guests between the atoms in Ga3AlAs4 (P-43m)", "C between the atoms in different crystals"], "results": {"r²SCAN": {"method": {"name": "r²SCAN supercell at one k-point, searched from several starting structures in PBEsol, corrected for its size, and set against HSE06's band edges, with the energies of the states that are stable or nearly so from a larger supercell of 96 atoms at four k-points", "program": "VASP 6.6.1 for the supercells and the alignment of the band edges, and our DFT code for the host's permittivities, gap in HSE06 and competing phases, with our own scripts for the search, the relaxations and the size correction", "known_error": "As it's run here, against 10 measured levels of interstitials (all in Si or Ge), this method was 0.08 eV off on average, or 7% of the gap (18% at worst), where guessing mid-gap is 27% off. Any that it didn't find in the gap (2) count as at its edge. That passed our mark. The tests of the method as it's run here weren't blind: the calculation, and our rules for which values count, were refined after results on those cases had been seen, though nothing was fitted to them. Formation energies were checked only for 8 interstitial 3d metals in Si, and were 0.43 eV (16%) from measured ones on average, and mostly too low.", "formation_energies": "They are VASP's, all raised by 0.03 eV, which is our DFT code's difference from it on single points at a charge of 0, each with its own elements. That is because VASP's PAW files here are lighter."}, "values": {"host_band_gap_in_HSE06_eV": 1.67, "stable_charges": [1, 0, -1], "transition_levels": [{"charges": "+1/0", "above_valence_band_eV": 0.35, "below_conduction_band_eV": 1.32}, {"charges": "0/-1", "above_valence_band_eV": 1.02, "below_conduction_band_eV": 0.65}], "formation_energy_with_fermi_level_at_valence_band_top_eV": {"+2": 4.39, "+1": 4.23, "0": 4.59, "-1": 5.61, "-2": 7.36}, "formation_energy_with_fermi_level_in_mid_gap_eV": 4.59, "growth_for_these_energies": {"favours_the_defect": "most", "chemical_potentials_from_elements_at_0_K_eV": {"C": 0.0}, "in_equilibrium_with": ["elemental C"]}, "unpaired_electrons": {"+1": 1, "0": 2, "-1": 1}}, "bader_charges": {"method": "Bader's partition of r²SCAN's density in our DFT code, on VASP's structures and spins, in units of e. They are usually much smaller than formal charges.", "by_the_cell's_charge": {"+1": {"guest": -1.44, "nearest_neighbours": [{"element": "Ga", "count": 1, "mean_charge": 0.94, "in_the_perfect_crystal": 0.77}, {"element": "Al", "count": 1, "mean_charge": 2.2, "in_the_perfect_crystal": 2.1}, {"element": "As", "count": 1, "mean_charge": 0.19, "in_the_perfect_crystal": -1.1}]}, "0": {"guest": -1.48, "nearest_neighbours": [{"element": "Ga", "count": 1, "mean_charge": 0.95, "in_the_perfect_crystal": 0.77}, {"element": "Al", "count": 1, "mean_charge": 2.2, "in_the_perfect_crystal": 2.1}, {"element": "As", "count": 1, "mean_charge": -0.05, "in_the_perfect_crystal": -1.1}]}, "−1": {"guest": -1.49, "nearest_neighbours": [{"element": "Ga", "count": 1, "mean_charge": 0.94, "in_the_perfect_crystal": 0.77}, {"element": "Al", "count": 1, "mean_charge": 2.22, "in_the_perfect_crystal": 2.1}, {"element": "As", "count": 1, "mean_charge": -0.31, "in_the_perfect_crystal": -1.1}]}}}, "second_code": {"method": "Our DFT code repeated the stable states in r²SCAN as single points on VASP's structures and spins, with its own PAW files and its own energies of the elements. It then searched each for a lower electronic state, with the spin free and the atoms held. The structures, the band edges, any change in a larger supercell and any hydrogen-like estimate are taken from the first calculation, so those aren't checked.", "levels_above_valence_band": {"(+1/0)": {"VASP_eV": 0.35, "dft_eV": 0.36, "difference_as_percent_of_the_gap": 0.4}, "(0/−1)": {"VASP_eV": 1.02, "dft_eV": 1.02, "difference_as_percent_of_the_gap": 0.2}}, "formation_energy_from_the_elements_in_mid_gap": {"VASP_eV": 4.56, "dft_eV": 4.59, "difference_as_percent": 0.6}, "search_by_charge": {"+1": "It found no state more than 0.05 eV lower.", "0": "It found no state more than 0.05 eV lower.", "−1": "It found no state more than 0.05 eV lower."}}}, "HSE06": {"method": {"name": "HSE06 supercell at one k-point, with the atoms relaxed from where r²SCAN left them after a search in PBEsol, and corrected for its size, with r²SCAN's changes of energy in a larger supercell of 96 atoms at four k-points", "program": "Our DFT code, after the semilocal runs in VASP 6.6.1, with our own scripts for the search, the relaxations and the size correction", "known_error": "As it's run here, against 9 measured levels of interstitials (all in Si or Ge), this method was 0.13 eV off on average, or 12% of the gap (28% at worst), where guessing mid-gap is 26% off. Any that it didn't find in the gap (2) count as at its edge. That missed our pass mark, since it lacked over a fifth of the levels. It gave no value for 1 more. The tests of the method as it's run here weren't blind: the calculation, and our rules for which values count, were refined after results on those cases had been seen, though nothing was fitted to them."}, "values": {"host_band_gap_eV": 1.67, "stable_charges": [1, 0, -1, -2], "transition_levels": [{"charges": "+1/0", "above_valence_band_eV": 0.37, "below_conduction_band_eV": 1.3}, {"charges": "0/-1", "above_valence_band_eV": 1.04, "below_conduction_band_eV": 0.63}, {"charges": "-1/-2", "above_valence_band_eV": 1.64, "below_conduction_band_eV": 0.03}], "capture_of_a_carrier": {"check_of_the_relaxation_energy": {"method": "r²SCAN in VASP, on its own structures, corrected for each cell's size", "in_the_first_supercell_at_one_k_point_eV": 0.33, "in_96_atoms_with_four_k_points_eV": 0.34}, "charge_before": -1, "captures": "hole", "zero_phonon_line_eV": 1.04, "relaxation_energy_eV": 0.36, "mean_phonon_energy_meV": 38, "huang_rhys_factor": 9.6, "classical_barrier_to_nonradiative_capture_eV": 0.31, "emission_peak_if_radiative_eV": 0.67, "emission_width_at_300_K_eV": 0.35}}}, "DD-RSH-CAM": {"method": {"name": "DD-RSH-CAM supercell at one k-point, with the atoms relaxed from where r²SCAN left them after a search in PBEsol, and corrected for its size, with r²SCAN's changes of energy in a larger supercell of 96 atoms at four k-points", "program": "Our DFT code, after the semilocal runs in VASP 6.6.1, with our own scripts for the search, the relaxations and the size correction", "known_error": "As it's run here, against 9 measured levels of interstitials (all in Si or Ge), this method was 0.23 eV off on average, or 20% of the gap (54% at worst), and mostly too high, where guessing mid-gap is 26% off. Any that it didn't find in the gap (2) count as at its edge. That missed our pass mark, since it lacked over a fifth of the levels. It gave no value for 1 more. The tests of the method as it's run here weren't blind: the calculation, and our rules for which values count, were refined after results on those cases had been seen, though nothing was fitted to them."}, "values": {"host_band_gap_eV": 1.89, "stable_charges": [1, 0, -1, -2], "transition_levels": [{"charges": "+1/0", "above_valence_band_eV": 0.42, "below_conduction_band_eV": 1.47}, {"charges": "0/-1", "above_valence_band_eV": 1.09, "below_conduction_band_eV": 0.8}, {"charges": "-1/-2", "above_valence_band_eV": 1.64, "below_conduction_band_eV": 0.25}], "capture_of_a_carrier": {"check_of_the_relaxation_energy": {"method": "r²SCAN in VASP, on its own structures, corrected for each cell's size", "in_the_first_supercell_at_one_k_point_eV": 0.33, "in_96_atoms_with_four_k_points_eV": 0.34}, "charge_before": -1, "captures": "hole", "zero_phonon_line_eV": 1.09, "relaxation_energy_eV": 0.35, "mean_phonon_energy_meV": 38, "huang_rhys_factor": 9.4, "classical_barrier_to_nonradiative_capture_eV": 0.38, "emission_peak_if_radiative_eV": 0.73, "emission_width_at_300_K_eV": 0.34}}}}, "formation_energy_from_the_elements_in_mid_gap": {"about": "The guest comes from its element at 0 K, and any atom that it replaces returns to its own, so no compound limits their chemical potentials. The Fermi level is in the middle of HSE06's gap, and each method has its own lowest charge there. The elements have r²SCAN's structures and magnetic orders in each method, but for weak moments and moves worth under 0.05 eV, and any change that r²SCAN found in a larger supercell is added in each. Unless it's noted otherwise, the r²SCAN and rev-vdW-DF2 values are VASP's, shifted by our DFT code's difference from it on single points in r²SCAN. The HSE06 value comes from the same code and supercells as its levels, with no dispersion forces. The rev-vdW-DF2 value comes from single points in VASP on r²SCAN's structures and spins, at each charge within 0.5 eV of the lowest in r²SCAN. HSE06's and rev-vdW-DF2's formation energies haven't been checked against measurements.", "r²SCAN": {"program": "VASP, shifted towards our DFT code", "charge": 0, "energy_eV": 4.59}, "HSE06": {"program": "our DFT code", "charge": 0, "energy_eV": 4.83, "by_charge_with_fermi_level_at_valence_band_top_eV": {"+1": 4.46, "0": 4.83, "−1": 5.87, "−2": 7.51}}, "rev-vdW-DF2": {"program": "VASP, shifted towards our DFT code", "charge": 0, "energy_eV": 4.64}, "agreement": {"on_the_sign": "they agree", "spread_eV": 0.24, "spread_as_percent_of_the_mean_size": 5}}, "explaining_quantities": {"about": "These are for the first supercell, and the charges that came out stable, except those whose energy is only an estimate. Each functional relaxes from the last one's structure, and stops once it's predicted to gain under 8 meV more (16 in r²SCAN, after its first step), so distances may be a few hundredths of an Å off its own minimum, or still the last one's. One k-point can split bonds that should be equal, by as much as 6% for a soft centre in a narrow gap, and so a splitting of that size doesn't show a real distortion. A guest's move off its site may be false too. Orbitals are Kohn–Sham ones at the supercell's one k-point, which misses the band edges, and count from that functional's own valence-band top with no correction for the cell's charge, so they aren't transition levels. The nearest atoms needn't all be bonded.", "host_band_edges_on_r²SCAN's_structure_with_the_mean_potentials_aligned": {"r²SCAN": {"valence_band_top_eV": 0.0, "conduction_band_bottom_eV": 1.28}, "HSE06": {"valence_band_top_eV": -0.18, "conduction_band_bottom_eV": 1.49}}, "host_static_permittivity_in_r²SCAN_principal_values": [12.6, 12.6, 12.6], "r²SCAN": {"moments_and_shares": "within VASP's atomic spheres", "by_charge": {"+1": {"nearest_atoms_Å": {"As": [1.8, 3.46], "Al": [1.97], "Ga": [2.01]}, "largest_move_of_a_host_atom_Å": 0.87, "the_cell's_moment_μB": 1, "moment_on_the_guest_μB": 0.31, "highest_filled_orbital": {"eV": -0.19, "percent_on_the_guest": 24}, "lowest_empty_orbital": {"eV": 0.44, "percent_on_the_guest": 17}}, "0": {"nearest_atoms_Å": {"As": [1.84, 3.43], "Al": [1.95], "Ga": [1.97]}, "largest_move_of_a_host_atom_Å": 0.82, "the_cell's_moment_μB": 2, "moment_on_the_guest_μB": 0.43, "highest_filled_orbital": {"eV": 0.09, "percent_on_the_guest": 10}, "lowest_empty_orbital": {"eV": 1.05, "percent_on_the_guest": 8}}, "-1": {"nearest_atoms_Å": {"As": [1.91, 3.4], "Al": [1.93], "Ga": [1.93]}, "largest_move_of_a_host_atom_Å": 0.94, "the_cell's_moment_μB": 1, "moment_on_the_guest_μB": 0.36, "highest_filled_orbital": {"eV": 0.52, "percent_on_the_guest": 10}, "lowest_empty_orbital": {"eV": 1.57, "percent_on_the_guest": 30}}}}, "HSE06": {"moments_and_shares": "Hirshfeld's and Voronoi's, in our DFT code", "by_charge": {"+1": {"nearest_atoms_Å": {"As": [1.79, 3.45], "Al": [1.97], "Ga": [2.02]}, "largest_move_of_a_host_atom_Å": 0.85, "the_cell's_moment_μB": 1, "moment_on_the_guest_μB": 0.46, "highest_filled_orbital": {"eV": -0.25, "percent_on_the_guest": 23}, "lowest_empty_orbital": {"eV": 0.88, "percent_on_the_guest": 17}}, "0": {"nearest_atoms_Å": {"As": [1.84, 3.44], "Al": [1.95], "Ga": [1.96]}, "largest_move_of_a_host_atom_Å": 0.82, "the_cell's_moment_μB": 2, "moment_on_the_guest_μB": 0.65, "highest_filled_orbital": {"eV": 0.04, "percent_on_the_guest": 9}, "lowest_empty_orbital": {"eV": 1.46, "percent_on_the_guest": 8}}, "-1": {"nearest_atoms_Å": {"As": [1.91, 3.4], "Ga": [1.92], "Al": [1.93]}, "largest_move_of_a_host_atom_Å": 0.93, "the_cell's_moment_μB": 1, "moment_on_the_guest_μB": 0.56, "highest_filled_orbital": {"eV": 0.46, "percent_on_the_guest": 10}, "lowest_empty_orbital": {"eV": 1.93, "percent_on_the_guest": 32}}, "-2": {"nearest_atoms_Å": {"Ga": [1.96, 2.01], "Al": [1.99], "As": [2.02]}, "largest_move_of_a_host_atom_Å": 1.39, "the_cell's_moment_μB": 0, "highest_filled_orbital": {"eV": 0.76, "percent_on_the_guest": 10}, "lowest_empty_orbital": {"eV": 2.3, "percent_on_the_guest": 1}}}}, "DD-RSH-CAM": {"moments_and_shares": "Hirshfeld's and Voronoi's, in our DFT code", "by_charge": {"+1": {"nearest_atoms_Å": {"As": [1.79, 3.45], "Al": [1.97], "Ga": [2.02]}, "largest_move_of_a_host_atom_Å": 0.86, "the_cell's_moment_μB": 1, "moment_on_the_guest_μB": 0.48, "highest_filled_orbital": {"eV": -0.23, "percent_on_the_guest": 23}, "lowest_empty_orbital": {"eV": 0.96, "percent_on_the_guest": 16}}, "0": {"nearest_atoms_Å": {"As": [1.84, 3.44], "Al": [1.95], "Ga": [1.96]}, "largest_move_of_a_host_atom_Å": 0.81, "the_cell's_moment_μB": 2, "moment_on_the_guest_μB": 0.66, "highest_filled_orbital": {"eV": 0.07, "percent_on_the_guest": 9}, "lowest_empty_orbital": {"eV": 1.51, "percent_on_the_guest": 8}}, "-1": {"nearest_atoms_Å": {"As": [1.9, 3.4], "Al": [1.92], "Ga": [1.93]}, "largest_move_of_a_host_atom_Å": 0.93, "the_cell's_moment_μB": 1, "moment_on_the_guest_μB": 0.56, "highest_filled_orbital": {"eV": 0.5, "percent_on_the_guest": 9}, "lowest_empty_orbital": {"eV": 2.02, "percent_on_the_guest": 30}}, "-2": {"nearest_atoms_Å": {"Ga": [1.96, 2.01], "Al": [1.99], "As": [2.02]}, "largest_move_of_a_host_atom_Å": 1.39, "the_cell's_moment_μB": 0, "highest_filled_orbital": {"eV": 0.77, "percent_on_the_guest": 10}, "lowest_empty_orbital": {"eV": 2.35, "percent_on_the_guest": 1}}}}}, "structure": {"host": {"relaxed_in": "r²SCAN", "relaxed_by": "our DFT code", "cell": {"a": 5.671}, "sites": [["Ga", "3c", 0, 0.5, 0.5], ["Al", "1a", 0, 0, 0], ["As", "4e", 0.2498, 0.2498, 0.2498]], "starting_structure": "an ordered model of a disordered alloy, made by putting other elements into a structure from the Materials Project or the Crystallography Open Database and relaxing it with the learned potential PET-OMat"}, "defect_in_r²SCAN": {"supercell_vectors_Å": [[-5.671, -5.671, 5.671], [-5.671, 5.671, 5.671], [-5.671, 0.0, -11.342]], "the_16_nearest_atoms_from_the_guest_by_charge_Å": {"+1": [["As", 0.04, 0.05, 1.8], ["Al", -1.27, -1.33, -0.69], ["Ga", 1.29, 1.39, -0.68], ["As", 2.86, 0.0, -1.95], ["As", -2.84, 0.02, -1.98], ["As", 0.06, -2.88, -1.99], ["Ga", -1.59, 1.73, 2.62], ["Ga", 1.58, -1.68, 2.68], ["As", 0.0, 2.92, -2.02], ["As", -2.7, -2.72, 0.85], ["Ga", -1.42, 1.45, -3.37], ["Ga", 1.45, -1.42, -3.37], ["As", 2.7, 2.75, 0.93], ["As", -2.81, 2.85, 0.87], ["As", 2.83, -2.84, 0.96], ["Al", 4.21, -1.3, -0.37]], "0": [["As", 0.23, 1.82, 0.22], ["Al", 1.32, -0.6, 1.31], ["Ga", -1.33, -0.59, -1.33], ["As", 0.04, -1.87, -2.88], ["As", -2.88, -1.89, 0.03], ["As", 0.01, -1.87, 2.91], ["As", 2.92, -1.88, 0.01], ["Ga", -1.54, 2.74, 1.59], ["Ga", 1.61, 2.74, -1.55], ["Ga", -1.42, -3.24, 1.46], ["Ga", 1.48, -3.24, -1.43], ["As", -2.71, 1.0, -2.71], ["As", 2.74, 1.0, 2.73], ["As", -2.75, 1.03, 2.83], ["As", 2.82, 1.03, -2.79], ["Al", -4.2, -0.34, 1.38]], "-1": [["As", 0.49, 1.8, 0.39], ["Al", 1.31, -0.57, 1.29], ["Ga", -1.28, -0.52, -1.35], ["As", -2.86, -1.85, -0.02], ["Ga", -1.44, 2.74, 1.45], ["As", 0.03, -1.85, 2.9], ["As", 0.06, -1.84, -2.91], ["As", 2.94, -1.84, -0.01], ["Ga", 1.5, 2.75, -1.55], ["Ga", -1.41, -3.2, 1.44], ["Ga", 1.51, -3.21, -1.47], ["As", -2.69, 1.04, -2.75], ["As", 2.77, 0.98, 2.73], ["As", -2.72, 1.09, 2.77], ["As", 2.81, 1.1, -2.8], ["Al", -4.16, -0.3, 1.34]]}}}, "notes": {"on all the methods": ["Charges from +4 to −2 were calculated, in a supercell of 48 atoms whose images lie 9.8 Å apart. There, at one mean-value k-point, away from Γ, VASP relaxed 196 defect structures with PBEsol, and then, with r²SCAN, the best at each charge that the defect held. A relaxation stops, often at its first step in the second functional, once it is predicted to gain under 4 meV more in the first or 8 meV in the second (16 after its first step), and that gain is counted. One that runs out of steps may have up to 50 meV left. The size correction (after Kumagai and Oba) uses a static permittivity of 12.6. Of the structures in PBEsol, 120 began from random places, at charges of +2, +1, 0, −1 and −2. An earlier best structure at each such charge was also relaxed further in PBEsol, towards a tolerance of 0.2 meV. Where PBEsol left other forms near the best there, the lowest few were relaxed in r²SCAN too. Last, four in PBEsol began from the best structure of a nearby charge. That stage, with its finds carried to nearby charges, lowered the first supercell's own state by 0.13 eV at 0, 0.05 eV at −1 and 0.07 eV at −2. Since the first supercell's size can decide between close structures, one more of them, at a charge of −2, was relaxed in r²SCAN in a larger one too. So was one that came of relaxing a winner's structure at a nearby charge in the first supercell, at a charge of −1. For the charge −2 such a structure lies 0.23 eV (14% of HSE06's gap) below the earlier choice there, and 0.05 eV below it in the first supercell. It takes that one's place in both cells. A structure that was replaced didn't go on to the hybrids, in which it could be the lower.", "Only its likeliest places and some random ones were calculated, so a lower one may have been missed.", "A guest that takes a host atom's site, and leaves that atom between the others, can count as this defect too, but the search often misses such forms. The values aren't compared with those of the two as separate defects, which may cost less.", "Only the nearest neighbours are listed, so longer bonds may be left out.", "Every value leaves out spin–orbit coupling, which in r²SCAN narrows the host's gap by 0.10 eV (8%).", "The host was relaxed with its symmetry kept. On a coarser k-mesh that both codes took, VASP's gap with the supercell's PAW files differs from our DFT code's in HSE06 by −0.017 eV (−1.0%), and in DD-RSH-CAM by −0.084 eV (−4.5%). The conduction-band bottom is set by our DFT code's gap, so depths below it from VASP's cells would change by as much against VASP's own.", "DD-RSH-CAM's share of exact exchange comes from the electronic permittivity in r²SCAN, and wasn't made self-consistent. Fitted to the screening in the random-phase approximation on r²SCAN's bands, its inverse range is 1.20 Å⁻¹.", "The search can still miss a lower structure. In 91 settled defects of a random sample, twelve further random starting structures at each charge that they held lowered the least energy at some Fermi level by over 0.1 eV in 11, in r²SCAN's first supercell. The median of those falls was 0.4 eV (17% of the gap), and the largest 1.9 eV. Counting unstable charges too, 27 of 424 states fell by over 0.1 eV. This record's search had one more round than was tested there, and how often that still misses a structure wasn't measured.", "At a charge of 0, −1 and −2, the search's last stage replaced its earlier state, for a gain of under 0.5 eV. That earlier state could still be the lower in a larger supercell or a hybrid.", "To scale any error here, 0.1 eV is 6% of this crystal's gap in HSE06. The tests and other runs of ours that the methods' notes cite mostly used earlier builds of the programs."], "on r²SCAN": ["Aligned by the mean electrostatic potential, HSE06's valence-band top lies 0.18 eV below r²SCAN's, and its conduction-band bottom 0.21 eV above r²SCAN's, whose gap is 1.28 eV with the supercell's settings. Unless it is said below, a deep level stays put while those edges move, so its depth changes by that edge's shift.", "With r²SCAN, VASP also relaxed the states that are stable or nearly so in a larger supercell, of 96 atoms whose images lie 13.9 Å apart, and corrected them likewise. That changed their energies by −0.06 eV at +2, −0.03 eV at +1, +0.02 eV at 0, −0.01 eV at −1 and −0.08 eV at −2. In that cell they and the perfect crystal were last relaxed with four k-points in place of one, which by itself changed their energies by up to 0.16 eV. The results include those changes, while the structures and the relaxation that follows a capture are the first cell's. Any other charge takes the change of the nearest one that was repeated, or of that one's earlier structure where the larger cell chose another. Counting from the valence-band top, and with the structures that the larger cell chose, the first cell alone gave (+1/0) at 0.31 eV; (0/−1) at 1.04 eV.", "At a charge of +1, with one unpaired electron and 50% of the atoms' spin on one C, it has 1 As at 1.80 Å, 1 Al at 1.97 Å and 1 Ga at 2.01 Å, and one As atom has moved 0.9 Å away from it. At a charge of 0, with two unpaired electrons and 67% of the atoms' spin on one C and one As, it has 1 As at 1.84 Å, 1 Al at 1.95 Å and 1 Ga at 1.97 Å, and one As atom has moved 0.8 Å away from it. At a charge of −1, with one unpaired electron and 64% of the atoms' spin on one C, it has 1 As at 1.91 Å, 1 Ga at 1.93 Å and 1 Al at 1.93 Å, and one As atom has moved 0.9 Å away from it.", "At a charge of −2 it or the atoms near it can rearrange, but the best such structure that was found misses being stable by 0.08 eV where it comes nearest: it has 2 Ga at 1.97 to 2.01 Å, 1 Al at 1.99 Å and 1 As at 2.03 Å, and one As atom has moved 1.4 Å away from it.", "The atoms then move, by 3.5 amu^½ Å in mass-weighted distance, and give 0.33 eV to phonons, so the emission peaks at 0.69 eV. Of that relaxation, 0.03 eV is the correction for the cell's size, mostly for the ions' polarisation beyond it. The motion and its forces are only those within the cell. By the forces that set off that motion, the phonons' mean energy is 34 meV, and so the Huang–Rhys factor is 9.7. That makes the band 0.25 eV wide at half its height in the cold, and 0.33 eV at 300 K. The two states' parabolas cross 0.37 eV up, which is the classical barrier to capture without light. Any error in HSE06's gap passes into these energies. Stiff modes rule the phonons' mean energy, so the Huang–Rhys factor is a lower bound. In our tests of an earlier version of this method in GaN, emission peaks were 0.15 to 0.9 eV too low, or 4 to 26% of its gap.", "With the Fermi level at the valence-band top, the formation energy is 6.13 eV at a charge of +4 and 5.53 eV at +3. By these runs those charges are never stable, and in a larger cell the defect may not keep them.", "The chemical potentials rest on energies at 0 K in r²SCAN, by our DFT code, of the elements, the host and any competing phases, each relaxed within its symmetry and searched for lower magnetic states in small cells. Those phases were picked from lists of known and predicted crystals by earlier calculations and learned potentials' estimates, so one may have been missed. Unmeasured cells that seem to be only the host with a little of the guest weren't counted."], "on HSE06": ["Our DFT code then relaxed the perfect cell and eight of the defect's structures in HSE06, on the same lattice. The perfect cell's atoms hardly moved. The valence-band top and the gap of 1.67 eV are HSE06's by our DFT code for the crystal's own cell, whose atoms were relaxed likewise, but on a k-mesh and with its symmetry kept. That hardly changed the gap.", "At each structure's end our DFT code searched for a lower electronic state, with the net spin free. The atoms were held in that search, so it can miss a state that is lower only once they have moved. For the states that count it found none more than 0.03 eV lower.", "With r²SCAN, VASP also relaxed the states that are stable or nearly so in a larger supercell, of 96 atoms whose images lie 13.9 Å apart, and corrected them likewise. That changed their energies by −0.06 eV at +2, −0.03 eV at +1, +0.02 eV at 0, −0.01 eV at −1 and −0.08 eV at −2. In that cell they and the perfect crystal were last relaxed with four k-points in place of one, which by itself changed their energies by up to 0.16 eV. HSE06 wasn't run in that cell, and its energies at those charges are given the same changes. Any other charge takes the change of the nearest one that was repeated, or of that one's earlier structure where the larger cell chose another.", "As the Fermi level rises through the gap, the defect's charge goes from +1 to 0, then −1, then −2. (+1/0) lies 0.37 eV above the valence-band top and 1.30 eV below the conduction-band bottom. (0/−1) lies 1.04 eV above the valence-band top and 0.63 eV below the conduction-band bottom. (−1/−2) lies 1.64 eV above the valence-band top and 0.03 eV below the conduction-band bottom.", "At a charge of +1, with one unpaired electron and 61% of the atoms' spin on one C and one As, it has 1 As at 1.79 Å, 1 Al at 1.97 Å and 1 Ga at 2.02 Å, and one As atom has moved 0.9 Å away from it. At a charge of 0, with two unpaired electrons and 61% of the atoms' spin on one C and one As, it has 1 As at 1.84 Å, 1 Al at 1.95 Å and 1 Ga at 1.96 Å, and one As atom has moved 0.8 Å away from it. At a charge of −1, with one unpaired electron and 56% of the atoms' spin on one C, it has 1 As at 1.91 Å, 1 Ga at 1.92 Å and 1 Al at 1.93 Å, and one As atom has moved 0.9 Å away from it. At a charge of −2, it has 2 Ga at 1.96 to 2.01 Å, 1 Al at 1.99 Å and 1 As at 2.02 Å, and one As atom has moved 1.4 Å away from it.", "The defect's own relaxation in HSE06 gained 0.03 eV at +4, 0.02 eV at +3, 0.02 eV at +2, 0.01 eV at +1, 0.01 eV at 0, 0.01 eV at −1 and 0.01 eV at −2.", "At a charge of −1 the defect can capture a hole from the valence-band top, which frees 1.04 eV. The atoms then move, by 3.7 amu^½ Å in mass-weighted distance, and give 0.36 eV to phonons, so the emission peaks at 0.67 eV. Of that relaxation, 0.03 eV is the correction for the cell's size, mostly for the ions' polarisation beyond it. The motion and its forces are only those within the cell. By the forces that set off that motion, the phonons' mean energy is 38 meV, and so the Huang–Rhys factor is 9.6. That makes the band 0.28 eV wide at half its height in the cold, and 0.35 eV at 300 K. The two states' parabolas cross 0.31 eV up, which is the classical barrier to capture without light. Any error in HSE06's gap passes into these energies. Stiff modes rule the phonons' mean energy, so the Huang–Rhys factor is a lower bound. This hybrid's light, as it's calculated here, wasn't checked against measurement.", "That near the conduction-band bottom, and at so high a charge, (−1/−2) may not lie in the gap at all, given the error of the correction for the cell's size.", "The search can miss holes that are trapped on separate anions, and the hybrid was given a further start for them only where its notes say so, on one choice of atoms. So a state with several holes may lie lower than any here, by some tenths of an eV or more, which would move or add levels on the valence band's side."], "on DD-RSH-CAM": ["Our DFT code then relaxed the perfect cell and eight of the defect's structures in DD-RSH-CAM, on the same lattice. The perfect cell's atoms moved by up to 0.01 Å, which gained 0.01 eV, and the defect's structures were given the same moves beforehand. The valence-band top and the gap of 1.89 eV are DD-RSH-CAM's by our DFT code for the crystal's own cell, whose atoms were relaxed likewise, but on a k-mesh and with its symmetry kept. That widened the gap by 0.01 eV. DD-RSH-CAM's share of exact exchange falls from 100% at short range to 9% at long range, which is the inverse of the crystal's electronic permittivity, and is half way between at 0.4 Å.", "At each structure's end our DFT code searched for a lower electronic state, with the net spin free. The atoms were held in that search, so it can miss a state that is lower only once they have moved. For the states that count it found none more than 0.03 eV lower.", "With r²SCAN, VASP also relaxed the states that are stable or nearly so in a larger supercell, of 96 atoms whose images lie 13.9 Å apart, and corrected them likewise. That changed their energies by −0.06 eV at +2, −0.03 eV at +1, +0.02 eV at 0, −0.01 eV at −1 and −0.08 eV at −2. In that cell they and the perfect crystal were last relaxed with four k-points in place of one, which by itself changed their energies by up to 0.16 eV. DD-RSH-CAM wasn't run in that cell, and its energies at those charges are given the same changes. Any other charge takes the change of the nearest one that was repeated, or of that one's earlier structure where the larger cell chose another.", "As the Fermi level rises through the gap, the defect's charge goes from +1 to 0, then −1, then −2. (+1/0) lies 0.42 eV above the valence-band top and 1.47 eV below the conduction-band bottom. (0/−1) lies 1.09 eV above the valence-band top and 0.80 eV below the conduction-band bottom. (−1/−2) lies 1.64 eV above the valence-band top and 0.25 eV below the conduction-band bottom.", "That puts (+1/0) 1.32 eV and (0/−1) 0.65 eV below HSE06's conduction-band bottom.", "At a charge of +1, with one unpaired electron and 44% of the atoms' spin on one C, it has 1 As at 1.79 Å, 1 Al at 1.97 Å and 1 Ga at 2.02 Å, and one As atom has moved 0.9 Å away from it. At a charge of 0, with two unpaired electrons and 62% of the atoms' spin on one C and one As, it has 1 As at 1.84 Å, 1 Al at 1.95 Å and 1 Ga at 1.96 Å, and one As atom has moved 0.8 Å away from it. At a charge of −1, with one unpaired electron and 56% of the atoms' spin on one C, it has 1 As at 1.90 Å, 1 Al at 1.92 Å and 1 Ga at 1.93 Å, and one As atom has moved 0.9 Å away from it. At a charge of −2, it has 2 Ga at 1.96 to 2.01 Å, 1 Al at 1.99 Å and 1 As at 2.02 Å, and one As atom has moved 1.4 Å away from it.", "The defect's own relaxation in DD-RSH-CAM gained 0.02 eV at +4, 0.01 eV at +3, 0.01 eV at +2, 0.01 eV at +1, 0.01 eV at 0, 0.01 eV at −1 and 0.02 eV at −2.", "At a charge of −1 the defect can capture a hole from the valence-band top, which frees 1.09 eV. The atoms then move, by 3.7 amu^½ Å in mass-weighted distance, and give 0.35 eV to phonons, so the emission peaks at 0.73 eV. Of that relaxation, 0.03 eV is the correction for the cell's size, mostly for the ions' polarisation beyond it. The motion and its forces are only those within the cell. By the forces that set off that motion, the phonons' mean energy is 38 meV, and so the Huang–Rhys factor is 9.4. That makes the band 0.27 eV wide at half its height in the cold, and 0.34 eV at 300 K. The two states' parabolas cross 0.38 eV up, which is the classical barrier to capture without light. Any error in DD-RSH-CAM's gap passes into these energies. Stiff modes rule the phonons' mean energy, so the Huang–Rhys factor is a lower bound. This hybrid's light, as it's calculated here, wasn't checked against measurement.", "That near the conduction-band bottom, and at so high a charge, (−1/−2) may not lie in the gap at all, given the error of the correction for the cell's size.", "The search can miss holes that are trapped on separate anions, and the hybrid was given a further start for them only where its notes say so, on one choice of atoms. So a state with several holes may lie lower than any here, by some tenths of an eV or more, which would move or add levels on the valence band's side."]}, "run_times": ["HSE06 single point, with a search for lower states, in our DFT code, 2 runs (48 to 49 atoms): 221 to 229 s each on 8 vCPUs (AMD EPYC).", "HSE06 relaxation, with a search for lower states, in our DFT code, 9 runs (48 to 49 atoms): 96 to 1,623 s each on 8 vCPUs (AMD EPYC, Intel Xeon).", "HSE06 band edges of the host in our DFT code, 2 runs (8 atoms): 16 to 22 s each on 16 vCPUs (AMD EPYC, Intel Xeon).", "HSE06 relaxation of the host's own cell in our DFT code (8 atoms): 14 s on 8 vCPUs (AMD EPYC).", "DD-RSH-CAM single point, with a search for lower states, in our DFT code, 2 runs (48 to 49 atoms): 241 to 255 s each on 8 vCPUs (AMD EPYC).", "DD-RSH-CAM relaxation, with a search for lower states, in our DFT code, 9 runs (48 to 49 atoms): 134 to 979 s each on 8 vCPUs (AMD EPYC).", "DD-RSH-CAM band edges of the host in our DFT code, 2 runs (8 atoms): 21 to 25 s each on 16 vCPUs (AMD EPYC, Intel Xeon).", "DD-RSH-CAM relaxation of the host's own cell in our DFT code (8 atoms): 29 s on 8 vCPUs (Intel Xeon).", "HSE06 single point of a reference in our DFT code (4 atoms): 16 s on 8 vCPUs (AMD EPYC).", "r²SCAN single point, with a search for lower states, in our DFT code, 4 runs (48 to 49 atoms): 27 to 94 s each on 8 vCPUs (AMD EPYC).", "r²SCAN single point of a reference in our DFT code (4 atoms): 4 s on 8 vCPUs (AMD EPYC)."]}